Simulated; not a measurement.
{"step": "Si–Si + HF → Si–F + H–Si", "site": "a vacancy of O", "place": "5.2 Å into the amorphous SiO₂ from interface 1, the Si face, (0001), of 4H-SiC under SiO₂", "stack": "SiO₂ on the polar faces of 4H-SiC", "series": ["the reactions of one O vacancy (at O221, a vacancy of O) in a stack of SiO₂ on the polar faces of 4H-SiC, by the reagent", "the step Si–Si + HF → Si–F + H–Si, at the O vacancy of amorphous SiO₂ in a stack of SiO₂ on the polar faces of 4H-SiC, by its depth at interface 1, the Si face, (0001), of 4H-SiC under SiO₂"], "model": "The clean cell has 282 atoms and is 11.1 × 11.1 Å in the plane. It repeats 15 Å of 4H-SiC and 11 Å of amorphous SiO₂, with no vacuum. In the plane the 4H-SiC has r²SCAN's lattice constant (a = 3.078 Å). The film is one small, fully bonded network of about 2.2 g/cm³, which stands in for the glass. Interface 1 has 11 Si–O bonds to the film, with one C adatom on three Si. Interface 2 has eight C–Si and three C–O bonds to the film. The cell is one of 48 networks that were annealed by switching bonds under a model of springs, with eight H atoms on chosen sorts of site. The learned potential PET-MAD relaxed the lowest, and r²SCAN chose among eight for a low energy, a clean gap, a small field in the channel and a usual density. The cell was aged until 47 anneals and pushes with PET-MAD proposed nothing that r²SCAN put 0.01 eV lower. r²SCAN then relaxed its atoms and its period. A real interface has many local structures, and this is only one.", "method": "Plane-wave PAW DFT in our DFT code, with waves that fade out about a cutoff of 510 eV and end at 561, the one k-point (¼, ¼, ¼) and 0.01 eV of Gaussian smearing. A model of springs sketched routes for this step, with its possible partners and the sides from which they meet. A learned potential followed those, and proposed 4 routes. The meta-GGA r²SCAN took a single point at each one's top, and relaxed the ends of each, with all atoms free in a fixed lattice. It ran a climbing-image nudged elastic band of five inner images on 3 of them, and the one with about the lowest top is given, with a preference for the named bonds and for low ends. The screened hybrid HSE06 then relaxed that route's ends and band again. The values in the double range-separated hybrid HISS are single points on HSE06's structures. The values in r²SCAN+rVV10 and the GGA RPBE are single points on r²SCAN's structures. The periodic images of each stage's fitted dipole are removed by this study's own model of layered dielectrics. Every functional's start, top and end were solved with a search for lower electronic states. This is one step at one site of one model, and another mechanism can be lower. The energies have no vibrations, tunnelling or temperature.", "known_errors": "Against 10 measured activation energies of H₂'s reaction with dangling bonds and of the H's loss, with zero-point terms, HSE06 was 0.35 eV off on average (16% of their size). That missed our marks, but beat predicting no change between like cases. The others' mean misses were: HISS 0.36 eV (17%), r²SCAN 0.39 eV (18%). At the Si and Ge of a channel, its barriers counted from H₂ in the gas were on average 0.33 eV too low (21%), and its energies to free an H atom 0.48 eV too high (18%). Some of the measured barriers count from H₂ dissolved in the oxide, which could move that first error by 0.1 eV (6%) either way. Those are all in Si, SiGe, SiC or SiO₂, and no other material's, passivant's or step's energy was checked. In 162 cases drawn at random, a wider search from another seed found a top over 0.1 eV lower in r²SCAN for 11, by up to 1.05 eV (65% of its barrier). In 124 cases, VASP's r²SCAN barrier on the same structures differed by 0.01 eV on average (0.9%). A site alone was relaxed once from the clean stack's structure, with no search for lower forms. ", "conventions": "The reaction energy is the end's less the start's. Each is this route's own local minimum, with the reactants or the products side by side, and their lowest form can lie well under it. Atoms keep their numbers in the clean stack, but for added ones and the site's own H, which follow those, and z runs across the layers. Each near atom is given in one periodic image, so a bond may cross the cell's edge. An IAO charge is an atom's charge in our DFT code's intrinsic atomic orbitals.", "bonds_in_HSE06": {"broken": ["Si202–Si217", "F283–H284"], "formed": ["Si202–H284", "Si217–F283"]}, "barrier_eV": {"HSE06": 1.54, "HISS": 1.63, "r²SCAN": 1.45, "r²SCAN+rVV10": 1.45, "RPBE": 1.58}, "reverse_barrier_eV": {"HSE06": 3.83, "HISS": 4.27, "r²SCAN": 3.78, "r²SCAN+rVV10": 3.74, "RPBE": 3.17}, "reaction_energy_eV": {"HSE06": -2.28, "HISS": -2.64, "r²SCAN": -2.32, "r²SCAN+rVV10": -2.29, "RPBE": -1.58}, "eV over the neutral site alone and HF in the gas": {"start": {"HSE06": -0.07, "HISS": -0.11, "r²SCAN": -0.26, "r²SCAN+rVV10": -0.42, "RPBE": 0.24}, "top": {"HSE06": 1.48, "HISS": 1.52, "r²SCAN": 1.19, "r²SCAN+rVV10": 1.03, "RPBE": 1.82}, "end": {"HSE06": -2.35, "HISS": -2.75, "r²SCAN": -2.58, "r²SCAN+rVV10": -2.71, "RPBE": -1.35}}, "agreement_of_the_functionals": {"spread_of_the_barrier": "0.18 eV, or 12% of HSE06's barrier", "all_give_the_reaction_energy_one_sign": true}, "paths": {"HSE06": {"distance_along_it_angstrom": [0.0, 2.13, 3.53, 4.58, 5.93, 8.25, 10.91], "uncorrected_energy_eV": [0.0, 0.16, 0.1, 0.1, 0.47, 1.54, -2.28], "lengths_angstrom": {"Si202–Si217": [2.6, 2.6, 2.6, 2.59, 2.6, 3.02, 3.73], "Si202–H284": [3.21, 3.81, 3.52, 3.84, 2.87, 1.91, 1.46], "Si217–F283": [3.08, 3.14, 3.2, 3.44, 3.12, 1.98, 1.57], "F283–H284": [0.94, 0.92, 0.93, 0.94, 0.92, 1.06, 2.3]}}, "r²SCAN": {"distance_along_it_angstrom": [0.0, 1.56, 1.69, 3.95, 5.19, 7.73, 10.41], "uncorrected_energy_eV": [0.0, 0.14, 0.14, 0.24, 0.23, 1.45, -2.32], "lengths_angstrom": {"Si202–Si217": [2.59, 2.59, 2.59, 2.6, 2.6, 3.0, 3.7], "Si202–H284": [3.22, 3.96, 3.98, 3.47, 3.73, 1.91, 1.46], "Si217–F283": [3.09, 3.13, 3.12, 3.35, 3.01, 2.04, 1.58], "F283–H284": [0.95, 0.93, 0.93, 0.93, 0.93, 1.07, 2.3]}}}, "hydrogen's_vibrations_in_r²SCAN": {"moving_atoms_with_all_others_held": ["H284"], "harmonic_modes_per_cm": {"start": [628, 813, 3407], "top": [183, 729, 1792], "end": [762, 1014, 2307]}, "note": "The top's unstable mode needs atoms that are held here, so it isn't among these, and the top's zero-point term keeps a mode too many.", "zero_point_energy_to_add_eV": {"barrier": {"H": -0.133, "D": -0.094}, "reverse_barrier": {"H": -0.086, "D": -0.06}, "reaction_energy": {"H": -0.047, "D": -0.033}}}, "rates": {"about": "Estimates as (kT/h) exp(−barrier/kT), with any zero-point term above, and with no entropy or tunnelling. They are for atoms that already lie as at that end, so the supply of a reactant isn't in them. A barrier under 0.15 eV has none, nor has a path with no top between its ends, or an end that is held or that lies over a dip. The isotope ratio is from the harmonic partition functions of the modes above. An error of 0.1 eV is a factor of 18 at 125 °C, and of 6 at 400 °C.", "forward at 125 °C": {"log10_per_second": {"HSE06": -4.9, "HISS": -6.0, "r²SCAN": -3.8, "r²SCAN+rVV10": -3.8, "RPBE": -5.4}, "spread_in_decades": 2.2, "rate_over_that_with_D_for_every_moving_H": 2.6}, "forward at 400 °C": {"log10_per_second": {"HSE06": 2.6, "HISS": 1.9, "r²SCAN": 3.3, "r²SCAN+rVV10": 3.3, "RPBE": 2.3}, "spread_in_decades": 1.4, "rate_over_that_with_D_for_every_moving_H": 1.7}, "reverse at 125 °C": {"log10_per_second": {"HSE06": -34.5, "HISS": -40.0, "r²SCAN": -33.8, "r²SCAN+rVV10": -33.3, "RPBE": -26.1}, "spread_in_decades": 13.9, "rate_over_that_with_D_for_every_moving_H": 1.7}, "reverse at 400 °C": {"log10_per_second": {"HSE06": -14.9, "HISS": -18.2, "r²SCAN": -14.5, "r²SCAN+rVV10": -14.2, "RPBE": -9.9}, "spread_in_decades": 8.3, "rate_over_that_with_D_for_every_moving_H": 1.3}}, "electrons_in_HSE06": {"gap of 4H-SiC, eV": 3.13, "start": {"iao_charges": {"F283": -0.52, "H284": 0.45, "Si217": 1.4, "Si202": 1.42}, "localised orbitals over the valence edge of 4H-SiC": [{"eV": -1.63, "spin": "both", "filling": 1.0, "largest_shares": {"Si217": 0.11, "Si202": 0.11, "O239": 0.03, "O268": 0.03}}]}, "top": {"iao_charges": {"F283": -0.46, "H284": 0.27, "Si217": 1.61, "Si202": 1.36}, "localised orbitals over the valence edge of 4H-SiC": [{"eV": -0.8, "spin": "both", "filling": 1.0, "largest_shares": {"H284": 0.17, "Si202": 0.16, "F283": 0.1, "Si217": 0.08}}]}, "end": {"iao_charges": {"F283": -0.53, "H284": -0.19, "Si217": 1.9, "Si202": 1.6}}}, "ends_in_HSE06": {"start": [{"atom": "F283", "bonds_angstrom": {"H284": 0.942}}, {"atom": "H284", "bonds_angstrom": {"F283": 0.942}}, {"atom": "Si217", "bonds_angstrom": {"O236": 1.644, "O239": 1.663, "O267": 1.672, "Si202": 2.598}, "bond_angles_degrees": [96.1, 98.2, 105.4, 114.8, 117.0, 126.3]}, {"atom": "Si202", "bonds_angstrom": {"O268": 1.622, "O265": 1.651, "O243": 1.652, "Si217": 2.598}, "bond_angles_degrees": [102.6, 102.9, 104.0, 107.6, 118.8, 119.3]}], "end": [{"atom": "F283", "bonds_angstrom": {"Si217": 1.574}}, {"atom": "H284", "bonds_angstrom": {"Si202": 1.457}}, {"atom": "Si217", "bonds_angstrom": {"F283": 1.574, "O236": 1.583, "O239": 1.628, "O267": 1.632}, "bond_angles_degrees": [104.1, 106.1, 108.8, 110.1, 110.4, 116.6]}, {"atom": "Si202", "bonds_angstrom": {"H284": 1.457, "O268": 1.609, "O243": 1.627, "O265": 1.628}, "bond_angles_degrees": [102.7, 103.6, 107.5, 108.9, 116.0, 118.7]}]}, "near_atoms_in_HSE06_angstrom": {"start": {"H284": [1.06, -2.48, 1.2], "F283": [0.82, -2.18, 0.34], "Si217": [1.58, 0.8, 0.04], "Si202": [-0.45, 0.32, 1.59], "O268": [-1.58, -0.74, 1.12], "O229": [-2.11, -0.49, -1.35], "O267": [1.31, 1.96, -1.13], "Si207": [-2.42, -1.4, -0.07], "O236": [2.37, -0.3, -0.89], "O243": [0.21, -0.42, 2.91], "O239": [2.65, 1.18, 1.26], "O265": [-1.35, 1.6, 2.14], "O247": [-1.97, -2.95, -0.26], "O190": [-1.26, 3.23, -1.09], "O225": [0.9, 0.74, -3.47], "Si219": [1.31, 2.14, -2.74], "O231": [1.36, -2.79, 2.75], "Si220": [3.34, -1.17, -1.85], "Si208": [0.52, -1.77, 3.72], "O264": [2.72, -2.67, -1.91], "O227": [-3.07, 3.09, 0.76], "Si192": [-2.5, 2.76, 2.22], "Si197": [4.23, 1.31, 1.69], "O269": [0.32, 4.68, 1.17], "O270": [-1.09, -4.57, 1.68], "O254": [5.01, 0.11, 0.98], "O281": [1.75, -4.84, -0.69], "O223": [-1.73, 4.1, 2.74], "Si212": [1.94, -4.26, 3.19], "O251": [0.3, 1.83, 5.34], "Si193": [1.68, 5.35, 0.62], "O259": [2.69, -4.83, 1.86], "O282": [-2.09, 0.95, 5.34]}, "top, those over 0.1 Å from the start": {"H284": [0.0, 0.0, 0.0], "F283": [0.37, -0.42, -0.9], "Si217": [1.73, 0.77, -0.1], "Si202": [-0.59, 0.34, 1.78], "O268": [-1.65, -0.78, 1.23], "O229": [-2.24, -0.51, -1.3], "O267": [1.41, 2.0, -1.15], "O236": [2.77, -0.18, -0.9], "O243": [0.13, -0.39, 3.05], "O265": [-1.49, 1.59, 2.31], "Si220": [3.53, -1.19, -1.9], "Si192": [-2.56, 2.82, 2.28]}, "end, those over 0.1 Å from the start": {"H284": [0.01, 1.41, 1.45], "F283": [0.8, -0.25, 0.06], "Si217": [1.98, 0.74, -0.25], "Si202": [-0.89, 0.48, 2.11], "O268": [-1.6, -0.67, 1.23], "O267": [1.46, 1.97, -1.19], "Si207": [-2.35, -1.36, 0.0], "O236": [2.97, -0.11, -1.15], "O243": [-0.07, -0.36, 3.23], "O239": [2.7, 1.16, 1.15], "O265": [-2.07, 1.46, 2.66], "O247": [-1.86, -2.89, -0.18], "O231": [1.28, -2.69, 2.79], "Si220": [3.69, -1.25, -2.0], "Si208": [0.42, -1.77, 3.81], "O264": [2.85, -2.64, -1.9], "Si192": [-2.74, 2.9, 2.38], "Si212": [1.9, -4.15, 3.18], "O259": [2.68, -4.72, 1.87]}}, "other_routes_in_r²SCAN": ["Its top lies 0.02 eV over the given one's.", "Its top lies 0.21 eV over the given one's."], "run_times": ["r²SCAN relaxation in our DFT code (282 atoms): 48 s on 16 vCPUs (AMD EPYC).", "r²SCAN single point with a search for lower states in our DFT code, 5 runs (281 to 283 atoms): 100 to 326 s each on 16 vCPUs (AMD EPYC, Intel Xeon).", "sketches of the reaction's routes from a model of springs: 5 s on 2 vCPUs (AMD EPYC).", "searches for saddles and their ends with a learned potential, and not DFT (283 atoms): 66 s on one shared H100.", "r²SCAN single point in our DFT code, 4 runs (283 atoms): 39 to 53 s each on 16 vCPUs (Intel Xeon).", "r²SCAN relaxation of a reaction's end in our DFT code, 9 runs (281 to 283 atoms): 64 to 256 s each on 16 vCPUs (Intel Xeon, Intel Xeon 6975P-C).", "r²SCAN elastic band in our DFT code, 3 runs (283 atoms): 1,510 to 2,346 s each on 16 vCPUs (Intel Xeon, Intel Xeon Platinum 8488C).", "HSE06 relaxation in our DFT code (282 atoms): 221 s on 16 vCPUs (AMD EPYC).", "HSE06 single point with a search for lower states in our DFT code (282 atoms): 29 s on one H200.", "HSE06 relaxation of a reaction's end in our DFT code, 2 runs (283 atoms): 181 to 418 s each on 16 vCPUs (AMD EPYC, Intel Xeon).", "HSE06 elastic band in our DFT code (283 atoms): 129 s on one H100.", "HSE06 single point with a search for lower states in our DFT code, 3 runs (283 atoms): 516 to 688 s each on 32 vCPUs (AMD EPYC, Intel Xeon).", "HSE06 relaxation of a reaction's end in our DFT code (281 atoms): 15 s on one H100.", "HSE06 single point with a search for lower states in our DFT code (281 atoms): 30 s on one H100.", "HISS single point with a search for lower states in our DFT code, 3 runs (283 atoms): 618 to 851 s each on 32 vCPUs (AMD EPYC, Intel Xeon).", "HISS single point with a search for lower states in our DFT code (282 atoms): 53 s on one H200.", "HISS single point with a search for lower states in our DFT code (281 atoms): 45 s on one H100.", "RPBE single point with a search for lower states in our DFT code, 5 runs (281 to 283 atoms): 92 to 241 s each on 16 vCPUs (AMD EPYC, Intel Xeon).", "r²SCAN+rVV10 single point with a search for lower states in our DFT code, 5 runs (281 to 283 atoms): 80 to 173 s each on 16 vCPUs (AMD EPYC, Intel Xeon).", "r²SCAN displacements of hydrogen in our DFT code, 3 runs (283 atoms): 209 to 358 s each on 16 vCPUs (AMD EPYC 9755, Intel Xeon, Intel Xeon 6975P-C)."]}